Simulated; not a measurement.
{"formula": "MgAuSn", "space_group": "F-43m", "property": "phonon-limited electrical resistivity", "method": {"name": "Harmonic phonons and their coupling to the electrons by linear response in r²SCAN, without spin–orbit coupling, and then the Boltzmann equation, whose result our own script scales to the converged plasma energy", "program": "dft", "known_error": "In our tests it gave 0.35 to 1.6 times the measured resistivities of 37 compounds, and typically 0.85 times."}, "notes": ["The mesh of phonons stands for a supercell 14 Å wide. The electrons' smearing of 0.4 eV, with which the phonons were calculated, can hide a weak charge-density wave. For the sums over the Fermi surface, the phonons and their coupling were interpolated onto a much denser mesh.", "The wire is a square one along an edge of the cubic cell, whose walls scatter every electron diffusely. Wires in other directions may differ: in our two tests on cubic metals, they gave up to 7% more in NiAl, and about twice as much in ReO₃.", "Spin–orbit coupling is left out, which may matter with Au.", "In our tests on 20 superconductors, λ in r²SCAN was typically 1.5 times the value inferred from experiment."], "caution": "Some of these results are doubtful; see the notes after them.", "structure": {"cell": {"a": 6.439}, "sites": [["Mg", "4a", 0, 0, 0], ["Au", "4c", 0.25, 0.25, 0.25], ["Sn", "4b", 0.5, 0.5, 0.5]], "relaxed_in": "r²SCAN", "starting_structure": "a measured one from the Crystallography Open Database"}, "values": {"resistivity_300K_microohm_cm": 7.4, "resistivity_rise_300K_percent_per_K": 0.35, "resistivity_77K_microohm_cm": 1.3, "resistivity_of_8nm_wire_along_best_of_three_axes_300K_microohm_cm": 20, "current_weighted_mean_free_path_300K_nm": 17, "drude_lifetime_300K_fs": 14, "electronic_thermal_conductivity_by_wiedemann_franz_300K_W_per_m_K": 99, "plasma_energy_eV": 6.8, "root_mean_square_fermi_speed_1e6_m_per_s": 1.09, "states_of_both_spins_at_fermi_level_per_eV_per_atom": 0.33, "electron_phonon_coupling_lambda": 0.31, "transport_electron_phonon_coupling": 0.29, "phonon_energy_below_which_half_of_the_transport_coupling_lies_meV": 15, "phonon_energy_below_which_half_of_the_resistivity_at_77K_lies_meV": 11}, "ground_state": {"method": "r²SCAN", "program": "dft", "energy_above_hull_meV_per_atom": 0, "magnetic_order": "none"}, "notes_on_the_results": {"notes": ["In μΩ cm, the resistivity is 1207 times the transport coupling, λ_tr, over the square of the plasma energy in eV, times 0.97 for how fully 300 K excites the phonons, and times 1.00 for the rest: the current favours the states that scatter least, and the bands change within kT of the Fermi level. The rise with temperature and the value at 77 K are by Ziman's formula, which at 77 K lay 10 to 80% above the full Boltzmann equation in our tests.", "The mean free path isn't scaled to the converged plasma energy, and its convergence with the mesh for the Fermi surface wasn't checked. With an eighth of the points on the mesh for the Fermi surface, the resistivity comes out within 1%, and the wire's differs by under 1%. The full mesh's density of states is within 3% of the converged one. The phonons' own mesh wasn't refined. The phonons were calculated directly at none of the wavevectors that would double the primitive cell, so an instability there could be missed."]}, "run_times": {"this_property": ["r²SCAN single point (3 atoms, 5×5×5 k-mesh): 4 s on 4 vCPUs (AMD EPYC).", "r²SCAN relaxation, 2 runs (3 atoms, 4 steps): 7 s (8×8×8 k-mesh) and 14 s (15×15×15 k-mesh) on 4 vCPUs (AMD EPYC).", "r²SCAN DFPT electron–phonon coupling with its ground state, Boltzmann resistivity and Eliashberg equations (3 atoms, 9×9×9 k-mesh, 3×3×3 q-mesh, 26×26×26 fine k- and q-mesh): 7.2 min on 16 vCPUs (AMD EPYC).", "Together these used 2.0 vCPU-hours."]}}